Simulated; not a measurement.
{"formula": "CaSnF6", "space_group": "Fm-3m", "property": "surface energy and band edges", "of": {"face": "(2 1 0)", "termination": "F, with F at 0.88 Å and CaSnF2 at 1.76 Å beneath it as cut"}, "method": {"name": "r²SCAN on a slab", "program": "dft"}, "notes": ["The cut isn't flat, but goes round some atoms.", "The cut breaks 7.6 Ca–F (2.25 Å) bonds per nm², for the two new faces together.", "The slab is bare and stoichiometric. A learned potential (PET-OMat) chose its cut and starting positions, from which r²SCAN relaxed it, with its middle held.", "The values leave out spin–orbit coupling.", "The remaining notes are on the crystal's structure and ground state.", "The gap of a halide in r²SCAN is typically 25 to 35% too narrow, by our tests."], "caution": "Some of these results are doubtful; see the notes after them.", "values": {"surface_energy_J_per_m2": null, "ionisation_energy_eV": null, "electron_affinity_eV": null}, "structure": {"cell": {"a": 8.427}, "sites": [["Ca", "4a", 0, 0, 0], ["Sn", "4b", 0.5, 0.5, 0.5], ["F", "24e", 0.2664, 0, 0]], "relaxed_in": "r²SCAN", "starting_structure": "a calculated one from the Materials Project", "slab": {"atoms": 72, "thickness_A": 17.0, "surface_cell": {"a": 8.43, "b": 10.32, "gamma": 114.1}}}, "ground_state": {"method": "r²SCAN", "program": "dft", "energy_above_hull_meV_per_atom": 0, "magnetic_order": "none"}, "notes_on_the_results": {"notes": ["More than 3.5 Å below the face, neighbouring atoms move 0.9 Å against each other as the slab relaxes, so it may no longer be a piece of this crystal. So its figures are unreliable, and none is given as a value."], "on_the_method": {"known_error": "None applies, since it gives no value."}}, "run_times": {"this_property": ["The learned potential PET-OMat, first guess at the structure, which DFT may not use (8 atoms): 8 s on 4 vCPUs (Intel Xeon).", "The learned potential PET-OMat, screening and relaxations of candidate slabs, 3 runs (at most 128 atoms): from 79 s (1 face) to 5.2 min (7 faces) on 16 vCPUs (AMD EPYC), summing to 8.7 min.", "r²SCAN relaxation in a fixed cell (24 atoms, 9 k-points, cell with vacuum, 4 steps): 23 s on 4 vCPUs (AMD EPYC).", "r²SCAN relaxation in a fixed cell, 5 runs (cell with vacuum): from 15 s (40 atoms, 9 k-points, 5 steps) to 79 s (72 atoms, 4 k-points, 12 steps) on 16 vCPUs (AMD EPYC), summing to 2.9 min.", "r²SCAN single point, 8 runs: from 10 s (8 atoms, 96 k-points) to 48 s (40 atoms, 16 k-points, cell with vacuum) on 4 vCPUs (AMD EPYC), summing to 3.2 min.", "r²SCAN single point, 3 runs (cell with vacuum): from 18 s (48 atoms, 12 k-points) to 35 s (72 atoms, 9 k-points) on 16 vCPUs (AMD EPYC), summing to 72 s.", "r²SCAN single point with band energies, 3 runs (cell with vacuum): from 40 s (40 atoms, 16 k-points, bands at 17 k-points) to 60 s (72 atoms, 9 k-points, bands at 15 k-points) on 16 vCPUs (AMD EPYC), summing to 2.4 min.", "r²SCAN single point with band energies (8 atoms, 4×4×4 k-mesh, bands at 1 k-point): 6 s on 4 vCPUs (AMD EPYC).", "HSE06 single point (8 atoms, 4×4×4 k-mesh): 9 s on 16 vCPUs (AMD EPYC).", "HSE06 single point, 2 runs (cell with vacuum): 2.1 min (24 atoms, 9 k-points) and 4.8 min (32 atoms, 6 k-points) on 16 vCPUs (AMD EPYC).", "Together these used 6.2 vCPU-hours.", "These runs were for 3 cuts of its faces together."]}}